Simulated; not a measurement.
{"formula": "Sc8Ru2Ag", "space_group": "Imm2", "property": "Bader charges", "method": {"name": "r²SCAN, with Bader's analysis of the density", "program": "our DFT code", "known_error": "In our tests on over 100 crystals, our DFT code's and VASP's mean charges of an element differed by 0.01 e in the median, and by about 0.3 e at most, in perchlorates, where our DFT code's match a calculation with all the electrons."}, "notes": ["Sites are numbered by element in the order of the structure's list, and are given only where an element's atoms differ by 0.05 e or more.", "A Bader charge is not an oxidation state: in a salt it's usually smaller, and in an alloy it also counts how the atoms share the space.", "Our own script averages the atoms' charges, and gives any maximum of the density on a bond between two like atoms of a non-metal or metalloid to those atoms.", "Electrons between the atoms, as in an electride, count as an atom's unless the density has a maximum there."], "values": {"mean_charges_e": {"Sc": 1.27, "Ru": -3.61, "Ag": -2.91}, "charges_of_unlike_sites_e": {"Sc1": 1.22, "Sc2": 1.32, "Sc3": 1.37, "Sc4": 1.19, "Sc5": 1.24}, "mean_basin_volumes_Å3": {"Sc": 13.7, "Ru": 40.3, "Ag": 38.1}}, "structure": {"cell": {"a": 4.875, "b": 14.594, "c": 6.415}, "sites": [["Sc", "2a", 0, 0, 0], ["Sc", "2b", 0, 0.5, 0.2176], ["Sc", "4d", 0, 0.1621, 0.6309], ["Sc", "4d", 0, 0.2096, 0.0976], ["Sc", "4d", 0, 0.3873, 0.7718], ["Ru", "4d", 0, 0.3288, 0.4004], ["Ag", "2a", 0, 0, 0.4201]], "relaxed_in": "r²SCAN", "starting_structure": "a calculated one from the Alexandria database"}, "ground_state": {"method": "r²SCAN", "program": "our DFT code", "energy_above_hull_meV_per_atom": 34, "magnetic_order": "none"}, "run_times": {"this_property": ["Our DFT code, r²SCAN single point with Bader charges (11 atoms, 432 k-points): 20 s on 16 vCPUs (AMD EPYC)."]}}